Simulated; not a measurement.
{"formula": "SrMn6O11", "space_group": "Cmc2_1", "property": "orbital make-up of the electronic states", "method": {"name": "r²SCAN+U (U = 1.7 eV on Mn), with Löwdin's projections of the states", "program": "our DFT code", "known_error": "In our tests on eleven compounds of Cr to Ni, VASP's U, which acts on other orbitals than our DFT code's, gave the d states 1 to 9 points more of the valence edge, in one made the lowest empty state another band's, and moved the d states' centre up by up to 0.4 eV and the anion's p down by up to 0.6 in the five where those were compared, while another choice of orbitals often changes a share by 10 to 60% of itself."}, "notes": ["Our DFT code projects the states on free atoms' orbitals, made orthogonal by Löwdin's method, and our own script averages over energy, so counts and shares are approximate.", "A shell's centre is the mean energy of the middle 80% of its filled states, over all its element's atoms, and its marks are the means around their 10% and 90% points. Its count includes its share of the bonds, so a formally empty shell has one too.", "What a shell has below the lowest energy that is counted, as in the 2s bands of N, O and F, is left out, so its count can be short.", "Energies are from the valence-band top, and states are counted down to −12 eV. A shell may have gaps between its marks, so its centre is a mean and needn't be a level. Weight in a distant band can pull a mark far out, and the centre too.", "The U lowers the filled states of the shell that it acts on and raises the empty ones, so these figures depend on its size.", "The shares of the highest filled and the lowest empty state are means over any states that are degenerate with them. Those within 0.3 eV can differ, since a flatter band nearby can outweigh that state.", "The rest of the states lies in shells that aren't named, such as most elements' outer s, or in no orbital, as between the atoms. Most metals' empty p shells aren't projected on, so their neighbours' counts and shares take in part of that weight.", "The empty d shell of Sr is projected on for the shares, and not for the counts.", "The d shell of Sr is wide enough to take in part of the neighbours' states, so its weight in the filled states can be too high.", "The remaining notes are on the crystal's structure and ground state.", "In our tests on oxides, the gap in r²SCAN with a U missed measured ones by 0.5 eV on average, and was about as often too wide as too narrow.", "r²SCAN+U can choose the wrong magnetic order, or give one to a crystal that really has none.", "With a U, an order of the d orbitals can distort a crystal far more than it really does."], "caution": "The crystal's structure or ground state is in some doubt; see the notes after the results.", "structure": {"cell": {"a": 5.659, "b": 10.422, "c": 12.959}, "sites": [["Sr", "4a", 0, 0.1594, 0], ["Mn", "4a", 0, 0.0061, 0.2487], ["Mn", "4a", 0, 0.1677, 0.4934], ["Mn", "4a", 0, 0.4892, 0.5986], ["Mn", "4a", 0, 0.4976, 0.3934], ["Mn", "8b", 0.2489, 0.2431, 0.7481], ["O", "4a", 0, 0.1757, 0.6662], ["O", "4a", 0, 0.1875, 0.3312], ["O", "4a", 0, 0.3086, 0.8312], ["O", "4a", 0, 0.3261, 0.1642], ["O", "4a", 0, 0.3477, 0.5073], ["O", "8b", 0.2224, 0.4448, 0.9995], ["O", "8b", 0.239, 0.0864, 0.8251], ["O", "8b", 0.2402, 0.0961, 0.1724]], "relaxed_in": "r²SCAN+U (U = 1.7 eV on Mn)", "starting_structure": "a guess, made by putting other elements into another crystal's structure, and relaxing or resizing it with learned potentials"}, "values": {"filled_shells": {"Mn 3d": {"electrons_per_atom": 4.9, "centre_eV": -4.38, "lower_mark_eV": -6.8, "upper_mark_eV": -1.5}, "O 2p": {"electrons_per_atom": 5.0, "centre_eV": -4.06, "lower_mark_eV": -6.5, "upper_mark_eV": -1.8}}, "shares_within_0.3_eV_of_the_valence_band_top_percent": {"O 2p": 48, "Mn 3d": 47, "the rest": 4}, "shares_within_0.3_eV_of_the_conduction_band_bottom_percent": {"Mn 3d": 54, "O 2p": 37, "Sr 4d": 1, "the rest": 8}, "shares_of_the_highest_filled_state_percent": {"O 2p": 52, "Mn 3d": 45, "the rest": 3}, "shares_of_the_lowest_empty_state_percent": {"Mn 3d": 56, "O 2p": 35, "Sr 4d": 1, "the rest": 8}}, "ground_state": {"method": "r²SCAN+U", "program": "our DFT code", "energy_above_hull_meV_per_atom": 21, "magnetic_order": "antiferromagnetic", "kind_of_order_is_decided_in_this_method": false}, "notes_on_the_results": {"notes": ["The remaining notes are on the crystal's structure and ground state.", "The crystal's relaxation began in space group Cmcm with 36 atoms in the primitive cell, and didn't keep that symmetry.", "The magnetic order is undecided, since the runs disagree on how the lowest states rank.", "Against the structure on which the magnetic orders were first compared, the lowest one's relaxation shifts atoms by up to 0.12 Å.", "The electrons with a U may settle in several states, and this is the lowest that a search found in this cell."]}, "run_times": {"this_property": ["Our DFT code, r²SCAN+U single point with density of states, 2 runs (36 atoms, 108 k-points, 605-point k-mesh for the density of states, spin-polarised): 8.8 to 9.2 min each on 16 vCPUs (AMD EPYC).", "Of these, the runs added for the analysis of the shells (methods run: r²SCAN+U) used 2.4 vCPU-hours.", "Of these, the runs added for the analysis of the band edges (methods run: r²SCAN+U) used 2.5 vCPU-hours.", "A calculation may also rest on runs that weren't added for it."]}}